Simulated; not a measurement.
{"formula": "Y2AgAuO4", "space_group": "P-6m2", "property": "lattice thermal conductivity", "of": {"temperature_K": 300}, "method": {"name": "the phonons' Boltzmann equation with three-phonon, four-phonon and isotope scattering, and wave-like tunnelling between branches, on forces from r²SCAN", "program": "The DFT code, phono3py 4.13 and FourPhonon 1.3, with our own scripts for the force constants", "known_error": "In our test of r²SCAN near 300 K on 44 crystals that are bonded in three dimensions, it lay typically 13% above single crystals' measured values and 50% above polycrystals', and one in ten was off by a factor of 2."}, "notes": ["Ag and Au are ordered here on sites with like surroundings, over which a real sample may mix them at random. The conductivity is the ordered model's. Scattering by disorder is left out, so the disordered alloy's may be several times lower, above all where it mixes unlike masses.", "The conductivity is a mean over directions, for the perfect lattice as it is at 0 K, whether or not that survives to this temperature.", "The force constants were fitted to the forces in 108 randomly displaced supercells, with Born charges found by perturbation theory with r²SCAN.", "The strongest bonds set the cubic forces' share, which says little of a loosely held atom.", "The carriers' medians are weighted by the heat that each mode carries, and that of the free path needn't be the product of the other two. These medians follow whichever modes still carry the heat, so more scattering can raise them.", "Branches are counted from the lowest at each wavevector.", "The phonons' mesh has 1,445 wavevectors, and a listed mode's share of the heat is that of all its equivalent wavevectors together. The modes nearest Γ also stand for the longer waves that the mesh misses, so their shares, and those of the lowest frequencies, depend on the mesh.", "Tunnelling between branches is in the conductivity, and is left out of the shares of the heat and of the medians.", "The grains' walls are taken to scatter every phonon. The values by axis within one grain include tunnelling.", "An element's sites are numbered in the order in which the structure lists them.", "Wavevectors q are in the reciprocal axes of the conventional cell.", "The values leave out spin–orbit coupling.", "The remaining notes are on the crystal's structure and ground state.", "r²SCAN puts Cu's and Ag's filled d levels too high, so such a compound's gap is typically 0.8 to 1.5 eV too narrow, and can close.", "With spin–orbit coupling a gap in r²SCAN is usually too narrow, so it needn't be nearer the real one than the gap without."], "structure": {"cell": {"a": 3.529, "c": 12.233}, "sites": [["Ag", "1a", 0, 0, 0], ["Y", "2h", "1/3", "2/3", 0.2528], ["Au", "1f", "2/3", "1/3", 0.5], ["O", "2g", 0, 0, 0.1682], ["O", "2i", "2/3", "1/3", 0.3348]], "relaxed_in": "r²SCAN", "starting_structure": "a calculated one from the Open Quantum Materials Database"}, "values": {"conductivity_W_per_m_K": 13, "conductivity_by_axis_W_per_m_K": {"a": 12, "b": 12, "c": 16}, "isotopically_pure_conductivity_W_per_m_K": 13, "conductivity_in_100_nm_grains_W_per_m_K": 7.5, "conductivity_by_axis_within_one_100_nm_grain_W_per_m_K": {"a": 7.0, "b": 7.0, "c": 8.6}, "frequency_below_which_heat_is_carried_in_100_nm_grains_cm-1": {"50%": 84, "90%": 224}, "percent_of_heat_by_the_lowest_three_branches_in_100_nm_grains": 28, "lattice_thermal_diffusivity_mm2_per_s": 6.2, "isochoric_heat_capacity_MJ_per_m3_K": 2.09, "heat_carriers": {"median_free_path_nm": 72, "median_speed_km_per_s": 2.7, "median_lifetime_ps": 29, "percent_of_heat_capacity_that_carries_half_the_heat": 1.8}, "frequency_below_which_heat_is_carried_cm-1": {"50%": 47, "90%": 184}, "percent_of_heat_by_frequency_cm-1": {"0 to 25": 11, "25 to 50": 41, "50 to 75": 14, "75 to 100": 9, "100 to 125": 6, "125 to 150": 4, "150 to 175": 4, "175 to 200": 3, "200 to 225": 2, "225 to 250": 2, "over 250": 4}, "percent_of_heat_by_branch": {"1": 24, "2": 17, "3": 7, "4": 7, "5": 10, "6": 8, "7 to 24": 27}, "modes_that_carry_the_most_heat": [{"branch": 2, "at": "q = (1/17, 0, 1/5)", "equivalent_wavevectors": 12, "frequency_cm-1": 25, "speed_km_per_s": 2.8, "lifetime_ps": 190, "percent_of_heat": 4.7}, {"branch": 1, "at": "q = (1/17, 1/17, 1/5)", "equivalent_wavevectors": 12, "frequency_cm-1": 30, "speed_km_per_s": 3.9, "lifetime_ps": 93, "percent_of_heat": 3.8}, {"branch": 1, "at": "q = (1/17, 0, 1/5)", "equivalent_wavevectors": 12, "frequency_cm-1": 19, "speed_km_per_s": 2.6, "lifetime_ps": 160, "percent_of_heat": 3.5}, {"branch": 1, "at": "q = (2/17, 1/17, 1/5)", "equivalent_wavevectors": 24, "frequency_cm-1": 33, "speed_km_per_s": 3.6, "lifetime_ps": 50, "percent_of_heat": 3.1}, {"branch": 2, "at": "q = (1/17, 0, 0)", "equivalent_wavevectors": 6, "frequency_cm-1": 18, "speed_km_per_s": 2.6, "lifetime_ps": 220, "percent_of_heat": 3.0}, {"branch": 1, "at": "q = (2/17, 0, 1/5)", "equivalent_wavevectors": 12, "frequency_cm-1": 31, "speed_km_per_s": 4.0, "lifetime_ps": 68, "percent_of_heat": 2.7}, {"branch": 3, "at": "q = (1/17, 0, 0)", "equivalent_wavevectors": 6, "frequency_cm-1": 30, "speed_km_per_s": 4.0, "lifetime_ps": 68, "percent_of_heat": 2.1}, {"branch": 1, "at": "q = (1/17, 0, 2/5)", "equivalent_wavevectors": 12, "frequency_cm-1": 24, "speed_km_per_s": 2.5, "lifetime_ps": 120, "percent_of_heat": 1.9}], "heat_capacity_weighted_anharmonic_linewidth_percent_of_frequency": 1.6, "cubic_forces_at_classical_thermal_displacements_percent_of_harmonic": 19, "four_phonon_percent_of_heat_carrying_phonons_scattering": 15, "tunnelling_percent_of_conductivity": 1}, "ground_state": {"method": "r²SCAN", "program": "dft", "energy_above_hull_meV_per_atom": 51, "magnetic_order": "none"}, "notes_on_the_results": {"notes": ["The conductivity would be 22% higher without four-phonon scattering, and 2% lower in the relaxation-time approximation.", "Our own correction for the longest sound waves, which phono3py's mesh samples poorly, gives 8% of the conductivity.", "By the fitted force constants, the lowest optical mode at Γ is 30 cm⁻¹, moving the atoms mostly perpendicular to c, with 74% of its kinetic energy on Y and 26% on O (13% on O2 and 13% on O1); and the lowest mode of the waves that double the cell, at A, is 16 cm⁻¹, moving the atoms mostly perpendicular to c, with 47% of its kinetic energy on Au, 39% on Y and 14% on O. Under 40 cm⁻¹ the fit can be off by tens of cm⁻¹, and can hide a weak instability. A mode can be low because its atoms are heavy, so these shares needn't show which atom is held most loosely.", "A separate calculation of its harmonic spectrum, by frozen waves, found no imaginary mode at its own wavevectors."]}, "run_times": {"this_property": ["Drawing of randomly displaced supercells: 1 s on 4 vCPUs (AMD EPYC).", "r²SCAN single point, 110 runs: from 6 s (24 atoms, 4 k-points) to 19 s (40 atoms, 4 k-points) on 4 vCPUs (AMD EPYC), summing to 24 min.", "r²SCAN single point, 2 runs (40 atoms, 12 k-points): 11 s each on 16 vCPUs (AMD EPYC).", "r²SCAN DFPT permittivity and Born charges with their ground state (8 atoms, 98 k-points, further k-points of its own for the field's response): 29 s on 4 vCPUs (AMD EPYC).", "phono3py and FourPhonon, phonon Boltzmann transport with three-phonon scattering and randomly sampled four-phonon processes, after a fit of force constants to given forces (8 atoms, 1,445 three-phonon q-points): 2.9 min on 16 vCPUs (AMD EPYC).", "Together these used 2.5 vCPU-hours."]}}